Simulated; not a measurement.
{"formula": "Cr2O3", "space_group": "R-3c", "property": "the optical frequencies, with the atoms that move in each", "method": {"name": "lattice dynamics at Γ, starting from the crystal as relaxed in vdW-DF3-opt2", "program": "VASP 6.6.1", "run_in": "vdW-DF3-opt2", "as_run": ["VASP calculated the vibrations at Γ from displacements in vdW-DF3-opt2, for the relaxed crystal, in its magnetic order."], "in_general": "The harmonic frequencies at the zone centre of the primitive cell are calculated in the ground state's own method and magnetic order, for a metal or an insulator. They leave out the longitudinal shift, anharmonicity and the rest of the zone, so they can't show that a crystal is stable. Against 15 or more crystals' measurements, r²SCAN's and HSE06's highest frequency was typically 2 or 3% off, more if soft. Our DFT code gives the force constants, or VASP the forces on displaced atoms, from which our own scripts take them. The scripts impose the crystal's symmetry and the acoustic sum rule, and find the modes."}, "notes": ["VASP calculated the vibrations at Γ from displacements in vdW-DF3-opt2, for the relaxed crystal, in its magnetic order."], "structure": {"cell": {"a": 4.89, "c": 13.752}, "sites": [["Cr", "12c", 0, 0, 0.1553], ["O", "18e", 0.3134, 0, 0.25]], "relaxed_in": "vdW-DF3-opt2", "starting_structure": "a measured one from the Crystallography Open Database"}, "values": {"lowest_optical_vibration_at_Γ_in_cm⁻¹": 242, "highest_vibration_at_Γ_without_the_longitudinal_shift_in_cm⁻¹": 635}, "notes_on_the_results": {"notes": ["Optical vibrations at Γ in cm⁻¹, each with the element that has the largest share of its kinetic energy: 242 (×2, 86% Cr), 248 (90% Cr), 257 (96% Cr), 297 (×2, 95% Cr), 316 (×2, 63% Cr), 371 (×2, 58% O), 384 (83% O), 396 (98% Cr), 425 (×2, 93% O), 450 (97% O), 496 (×2, 99% O), 506 (×2, 80% O), 511 (90% O), 527 (85% O), 571 (98% O), 593 (×2, 92% O), 615 (×2, 89% O), 635 (99% O). In a polar crystal these are the transverse frequencies.", "Each element's frequency in cm⁻¹, if one of its atoms moved in every primitive cell, all in step, with the other atoms held, as a root mean square over sites and directions: Cr 310 and O 491. The root mean square of all the frequencies at Γ, with the three acoustic ones as zero, is 428 cm⁻¹."]}, "run_times": {"this_calculation": ["VASP, vdW-DF3-opt2 forces in one displaced cell for Γ phonons, 5 runs (10 atoms, 196 k-points, spin-polarised): 3.3 to 6.2 min each on 16 vCPUs, summing to 26 min."]}}